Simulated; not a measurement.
{"formula": "WOI3", "space_group": "P4_2/mnm", "property": "phonon spectrum", "method": {"name": "harmonic phonons by finite displacements in r²SCAN+U+rVV10", "program": "The DFT code for the forces and phonopy 4.13 for the interpolation, with our own scripts for the force constants and sums", "known_error": "In our tests of r²SCAN on magnetic insulators, mostly with a U, the highest optical frequency at Γ, without any longitudinal shift, was typically 1% from the measured one and at worst 35% (17 crystals), and the entropy, which lacks the spins' part, up to 22% too low (4)."}, "notes": ["The force constants are from frozen waves at 6 distinct wavevectors, on a superlattice that is at least 7 Å across.", "The sums over the modes are given whether or not the crystal survives to each temperature, and leave out anharmonicity, thermal expansion and the spins' part.", "An instability between the calculated wavevectors could be missed, as could a weak one to a uniform strain.", "The Debye temperature is that of a Debye spectrum with the same mean frequency, and can lie far from the usual one, which rests on the sound waves.", "The dispersion's lines are in the reciprocal axes of the conventional cell, and run from Γ up to the wave that doubles the primitive cell. A point with * is interpolated, which is least sure for the lowest branches, and can make a real mode imaginary. On a superlattice under 10 Å across, a low mode with * can be off by half or more, as one was in our test of HfVGe. Without the LO–TO splitting, its longitudinal modes may be too low at ζ = 0, and any interpolated point is less sure.", "The values leave out spin–orbit coupling.", "The remaining notes are on the crystal's structure and ground state.", "The magnetic orders were compared without spin–orbit coupling, which is strong on W, and can change which is lowest.", "r²SCAN+U+rVV10 can choose the wrong magnetic order, or give one to a crystal that really has none.", "A U can give moments to a compound with one d electron that really has none, as it does the metal SrVO₃, and VO₂, whose ions really pair."], "caution": "Some of these results are doubtful; see the notes after them.", "structure": {"cell": {"a": 12.693, "c": 3.784}, "sites": [["W", "4f", 0.116, 0.116, 0], ["O", "4g", 0.3888, 0.6112, 0], ["I", "4g", 0.1075, 0.8925, 0], ["I", "8i", 0.1089, 0.3273, 0]], "relaxed_in": "r²SCAN+U+rVV10 (U = 3 eV on W)", "starting_structure": "a calculated one from the Materials Project"}, "values": {"has_imaginary_modes": false, "highest_frequency_cm-1": 829, "optical_frequencies_at_gamma_cm-1": [18, 24, 31, 31, 33, 33, 42, 52, 54, 54, 54, 56, 56, 58, 59, 59, 60, 60, 60, 64, 65, 65, 66, 66, 70, 71, 76, 76, 82, 119, 120, 131, 131, 138, 138, 138, 139, 173, 173, 173, 180, 182, 186, 188, 188, 352, 352, 359, 360, 361, 362, 370, 370, 483, 484, 485, 485], "frequencies_at_zone_boundary_cm-1": {"X": [15, 15, 16, 16, 24, 24, 34, 34, 36, 36, 52, 52, 55, 55, 58, 58, 59, 59, 60, 60, 60, 60, 64, 64, 64, 64, 66, 66, 74, 74, 79, 79, 120, 120, 131, 131, 138, 138, 139, 139, 172, 172, 178, 178, 185, 185, 191, 191, 354, 354, 360, 360, 362, 362, 371, 371, 484, 484, 485, 485], "M": [17, 17, 20, 20, 28, 28, 33, 33, 33, 33, 54, 54, 56, 56, 57, 57, 59, 59, 59, 59, 60, 60, 64, 64, 64, 64, 66, 66, 74, 74, 76, 76, 120, 120, 131, 131, 138, 138, 139, 139, 171, 171, 176, 176, 185, 185, 192, 192, 353, 353, 359, 359, 362, 362, 371, 371, 484, 484, 485, 485], "Z": [44, 44, 48, 48, 50, 50, 65, 65, 67, 67, 80, 80, 81, 81, 81, 81, 82, 82, 83, 83, 84, 84, 96, 96, 101, 101, 102, 102, 118, 118, 127, 127, 130, 130, 132, 132, 162, 162, 166, 166, 173, 173, 178, 178, 280, 280, 280, 280, 300, 300, 302, 302, 306, 306, 307, 307, 820, 820, 829, 829], "R": [44, 44, 48, 48, 50, 50, 65, 65, 66, 66, 80, 80, 80, 80, 81, 81, 82, 82, 84, 84, 85, 85, 96, 96, 101, 101, 102, 102, 118, 118, 127, 127, 130, 130, 132, 132, 162, 162, 166, 166, 172, 172, 178, 178, 280, 280, 280, 280, 300, 300, 302, 302, 306, 306, 307, 307, 820, 820, 829, 829], "A": [44, 44, 48, 48, 50, 50, 65, 65, 66, 66, 79, 79, 80, 80, 81, 81, 83, 83, 85, 85, 85, 85, 96, 96, 101, 101, 102, 102, 118, 118, 127, 127, 130, 130, 132, 132, 162, 162, 166, 166, 172, 172, 178, 178, 280, 280, 280, 280, 300, 300, 302, 302, 306, 306, 307, 307, 820, 820, 829, 829]}, "dispersion_cm-1": {"(ζ, 0, 0)": {"ζ = 0": [0, 0, 0, 18, 24, 31, 31, 33, 33, 42, 52, 54, 54, 54, 56, 56, 58, 59, 59, 60, 60, 60, 64, 65, 65, 66, 66, 70, 71, 76, 76, 82, 119, 120, 131, 131, 137, 137, 138, 139, 173, 173, 173, 180, 182, 186, 188, 188, 352, 352, 359, 360, 361, 362, 370, 370, 483, 484, 485, 485], "ζ = 1/4*": [8, 8, 14, 20, 21, 29, 31, 33, 33, 41, 52, 53, 55, 56, 56, 57, 58, 59, 59, 60, 60, 60, 64, 64, 65, 66, 66, 68, 72, 76, 77, 81, 119, 120, 131, 131, 138, 138, 138, 139, 172, 173, 176, 180, 183, 186, 189, 190, 353, 353, 359, 360, 361, 362, 370, 370, 483, 484, 485, 485], "ζ = 1/2": [15, 15, 16, 16, 24, 24, 34, 34, 36, 36, 52, 52, 55, 55, 58, 58, 59, 59, 60, 60, 60, 60, 64, 64, 64, 64, 66, 66, 74, 74, 79, 79, 120, 120, 131, 131, 138, 138, 139, 139, 172, 172, 178, 178, 185, 185, 191, 191, 354, 354, 360, 360, 362, 362, 371, 371, 484, 484, 485, 485]}, "(ζ, ζ, 0)": {"ζ = 0": [0, 0, 0, 18, 24, 31, 31, 33, 33, 42, 52, 54, 54, 54, 56, 56, 58, 59, 59, 60, 60, 60, 64, 65, 65, 66, 66, 70, 71, 76, 76, 82, 119, 120, 131, 131, 137, 137, 138, 139, 173, 173, 173, 180, 182, 186, 188, 188, 352, 352, 359, 360, 361, 362, 370, 370, 483, 484, 485, 485], "ζ = 1/4*": [11, 13, 18, 20, 22, 25, 33, 33, 34, 39, 52, 53, 55, 56, 57, 57, 58, 58, 59, 60, 60, 61, 63, 64, 65, 66, 66, 67, 72, 76, 76, 80, 119, 120, 131, 131, 138, 138, 139, 139, 171, 174, 175, 179, 183, 186, 190, 191, 353, 354, 359, 360, 361, 362, 370, 371, 483, 484, 485, 485], "ζ = 1/2": [17, 17, 20, 20, 28, 28, 33, 33, 33, 33, 54, 54, 56, 56, 57, 57, 59, 59, 59, 59, 60, 60, 64, 64, 64, 64, 66, 66, 74, 74, 76, 76, 120, 120, 131, 131, 138, 138, 139, 139, 171, 171, 176, 176, 185, 185, 192, 192, 353, 353, 359, 359, 362, 362, 371, 371, 484, 484, 485, 485]}, "(0, 0, ζ)": {"ζ = 0": [0, 0, 0, 18, 24, 31, 31, 33, 33, 42, 52, 54, 54, 54, 56, 56, 58, 59, 59, 60, 60, 60, 64, 65, 65, 66, 66, 70, 71, 76, 76, 82, 119, 120, 131, 131, 137, 137, 138, 139, 173, 173, 173, 180, 182, 186, 188, 188, 352, 352, 359, 360, 361, 362, 370, 370, 483, 484, 485, 485], "ζ = 1/4*": [30, 30, 32, 41, 41, 43, 55, 55, 57, 63, 64, 68, 68, 69, 69, 71, 72, 72, 74, 77, 77, 79, 79, 79, 87, 87, 90, 93, 119, 119, 130, 130, 131, 131, 134, 135, 167, 167, 168, 173, 176, 179, 182, 182, 207, 207, 208, 208, 328, 328, 332, 332, 333, 334, 339, 339, 673, 673, 678, 678], "ζ = 1/2": [44, 44, 48, 48, 50, 50, 65, 65, 67, 67, 80, 80, 81, 81, 81, 81, 82, 82, 83, 83, 84, 84, 96, 96, 101, 101, 102, 102, 118, 118, 127, 127, 130, 130, 132, 132, 162, 162, 166, 166, 173, 173, 178, 178, 280, 280, 280, 280, 300, 300, 302, 302, 306, 306, 307, 307, 820, 820, 829, 829]}}, "density_of_states": {"bin_width_cm-1": 50, "percent_of_modes": [11, 35, 16, 14, 1, 2, 9, 4, 0, 1, 1, 1, 1, 1, 1, 1, 1]}, "mean_frequency_cm-1": 172, "mean_frequency_by_element_cm-1": {"W": 148, "O": 435, "I": 92}, "debye_temperature_of_the_mean_frequency_K": 330, "widest_gap_cm-1": 112, "branch_groups": [{"branches": 48, "range_cm-1": [0, 280], "kinetic_energy_percent": {"I": 75, "W": 24}}, {"branches": 8, "range_cm-1": [300, 371], "kinetic_energy_percent": {"O": 94}}, {"branches": 4, "range_cm-1": [483, 829], "kinetic_energy_percent": {"O": 99}}], "zero_point_energy_meV_per_atom": 32.0, "vibrational_free_energy_meV_per_atom": {"50 K": 31, "100 K": 24, "200 K": -1, "298 K": -37, "600 K": -189, "1000 K": -450}, "vibrational_entropy_J_per_K_mol_atoms": {"50 K": 7.5, "100 K": 17.2, "200 K": 30.6, "298 K": 39.4, "600 K": 56.0, "1000 K": 68.6}, "isochoric_heat_capacity_J_per_K_mol_atoms": {"50 K": 10.9, "100 K": 16.9, "200 K": 21.3, "298 K": 22.9, "600 K": 24.3, "1000 K": 24.7}, "isochoric_specific_heat_at_298_K_J_per_g_K": 0.197, "mean_on_site_force_constant_N_per_m": {"W": 312, "O": 209, "I": 79}, "rms_displacement_along_one_axis_at_298_K_Å": {"W": 0.099, "O": 0.107, "I": 0.124}, "rms_displacement_along_one_axis_at_0_K_Å": {"W": 0.032, "O": 0.056, "I": 0.043}, "rms_displacement_by_axis_at_298_K_Å": {"W": {"c": 0.063, "perpendicular to c": 0.112}, "O": {"c": 0.064, "perpendicular to c": 0.123}, "I": {"c": 0.114, "perpendicular to c": 0.129}}}, "ground_state": {"method": "r²SCAN+U+rVV10", "program": "dft", "energy_above_hull_meV_per_atom": 17, "magnetic_order": "antiferromagnetic"}, "notes_on_the_results": {"notes": ["No Born charges could be had, so the LO–TO splitting is left out near Γ, and the top of each band of modes may be too low. So may the highest frequency, and any gap between the bands may be too wide or not be real.", "The zone's boundary is listed only where a wave doubles the cell. The softest mode there has 66% of its kinetic energy on I and 31% on W, and moves the atoms mostly perpendicular to c.", "The displacements are rough, since they rest on long waves that slide layers, chains or molecules past one another.", "The forces are those of its calculated antiferromagnetic order at 0 K.", "The remaining notes are on the crystal's structure and ground state.", "Learned potentials relaxed some other structures of this formula and put them higher, and DFT didn't calculate them, so one may still be lower.", "A U works against bonds between atoms of Mo or W, and favours moments in their place. In this crystal, atoms of Mo or W have moments, and their polyhedra share edges or faces. Not all such neighbours really bond. But if these do, their moments, their couplings and the gap may be false, and a form with shorter bonds may be more stable. An oxide may also seem much more stable than it is: of 36 with such moments, the U lowered the energy above the hull in 28, and by over 100 meV per atom in 11.", "The gap in r²SCAN+U+rVV10 may be too narrow, but a U on Mo or W can also open a gap in a crystal that is really a metal."]}, "run_times": {"this_property": ["r²SCAN+U+rVV10 single point, 46 runs (spin-polarised): from 30 s (20 atoms, 96 k-points) to 4.6 min (40 atoms, 48 k-points) on 16 vCPUs, summing to 2.1 h.", "PBEsol+U single point, 6 runs (20 atoms, spin-polarised): from 8 s (8 k-points, light settings) to 28 s (16 k-points) on 4 vCPUs (AMD EPYC), summing to 2.0 min.", "PBEsol+U single point (20 atoms, 64 k-points, spin-polarised): 22 s on 16 vCPUs (AMD EPYC).", "PBEsol+U search for the lowest filling of the orbitals, 2 runs (20 atoms, 4 k-points, spin-polarised, light settings): 13 to 40 s each on 4 vCPUs (AMD EPYC).", "PBEsol+U relaxation, 2 runs (20 atoms, spin-polarised): 27 s (56 k-points, 3 steps) and 38 s (32 k-points, 7 steps) on 16 vCPUs (AMD EPYC).", "PBEsol+U single point with band energies, 2 runs (20 atoms, 56 k-points, spin-polarised): 23 s (bands at 12 k-points) and 45 s (bands at 67 k-points) on 16 vCPUs (AMD EPYC).", "PBEsol+U DFPT permittivity and Born charges with their ground state, 2 runs (20 atoms, spin-polarised): 30 min (56 k-points) and 39 min (256 k-points) on 32 vCPUs.", "phonopy, phonon spectrum and thermal properties from given force constants (20 atoms): 2 s on 4 vCPUs (AMD EPYC).", "phonopy, phonon density of states from given force constants (20 atoms): 1 s on 4 vCPUs (AMD EPYC).", "phonopy, phonon dispersion from given force constants (20 atoms): 1 s on 4 vCPUs (AMD EPYC).", "Together these used 71 vCPU-hours."]}}